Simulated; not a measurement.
{"formula": "LiScSi2O6", "space_group": "C2/c", "property": "relaxed structure and formation energy", "method": {"name": "r²SCAN", "program": "dft", "known_error": "On oxides and halides in our tests, it missed measured formation enthalpies by 0.07 eV per atom and volumes by 1% on average. Its competing phases and elements may have used one too. Put on one zero, their energies agreed within 0.13 meV per atom in nine of ten, but about one magnetic run in fifty ended in another state."}, "notes": ["The hull is built from a list of measured and predicted phases of these elements, in the same method. Most of those were relaxed by a learned potential and then loosely by DFT, which in a few left the potential's cell as it was.", "In our tests the cohesive energies of 22 transition metals missed by 0.4 eV per atom on average, and a compound carries its elements' errors in proportion.", "A label such as O1 counts that element's sites, in the structure's order.", "The formation energy is relative to bcc Li, hcp Sc (ferromagnetic in r²SCAN, unlike the real metal; the moments lower that metal by about 40 meV per Sc atom), diamond Si and O₂ molecules.", "The gap in r²SCAN is typically 20 to 30% too narrow, by our tests."], "caution": "Some of these results are doubtful; see the notes after them.", "structure": {"cell": {"a": 9.783, "b": 8.986, "c": 5.359, "beta": 110.36}, "sites": [["Li", "4e", 0, 0.2545, 0.25], ["Sc", "4e", 0, 0.6065, 0.25], ["Si", "8f", 0.2002, 0.0866, 0.7225], ["O", "8f", 0.1212, 0.4159, 0.1583], ["O", "8f", 0.1279, 0.2483, 0.6499], ["O", "8f", 0.1455, 0.0102, 0.948]], "relaxed_in": "r²SCAN", "before_relaxation": {"source": "a measured one from the Crystallography Open Database", "space_group": "C2/c", "cell": {"a": 9.805, "b": 8.949, "c": 5.358, "beta": 110.39}, "sites": [["Li", "4e", 0, 0.2433, 0.25], ["Sc", "4e", 0, 0.6049, 0.25], ["Si", "8f", 0.2011, 0.0868, 0.7223], ["O", "8f", 0.1208, 0.4166, 0.1578], ["O", "8f", 0.1294, 0.249, 0.6555], ["O", "8f", 0.1456, 0.0054, 0.9425]]}}, "values": {"formation_energy_eV_per_atom": -3.172, "energy_above_hull_meV_per_atom": 0, "cohesive_energy_eV_per_atom": 6.37, "band_gap_eV": 5.64, "gap_is_direct": false, "least_direct_gap_eV": 5.75, "density_g_per_cm3": 3.07, "volume_Å3_per_atom": 11.04, "magnetic_order": "none", "dimensions_of_bonding": 3, "is_polar": false, "nearest_neighbours_Å": {"Si–O": 1.6, "Sc–O": 2.01, "Li–O": 2.04}, "neighbours": {"Li": "6 O (2 at 2.04, 2 at 2.07 and 2 at 2.79 Å) [2 more O at 3.33 Å]", "Sc": "6 O (2 at 2.01, 2 at 2.10 and 2 at 2.23 Å) [ScO₆ octahedron, uneven bonds, angles 80 to 99°]", "Si": "4 O (1 at 1.60, 2 at 1.63 and 1 at 1.64 Å) [SiO₄ tetrahedron, angles 107 to 115°]", "O1": "1 Si at 1.64 Å, 1 Li at 2.04 Å and 2 Sc at 2.10 and 2.23 Å", "O2": "1 Si at 1.60 Å, 1 Sc at 2.01 Å and 1 Li at 2.07 Å", "O3": "2 Si at 1.63 Å (143° apart) and 1 Li at 2.79 Å"}, "shortest_distances_of_other_pairs_Å": {"Li–Sc": 2.96, "Li–Si": 3.01, "Si–Si": 3.1, "Sc–Sc": 3.29, "Sc–Si": 3.29}, "lowest_mixture_of_other_formulas": [{"formula": "Sc2Si2O7", "space_group": "C2/m", "share_of_atoms": 0.55, "formation_energy_eV_per_atom": -3.441, "structure_is_from": "the Materials Project"}, {"formula": "Li2Si2O5", "space_group": "Ccc2", "share_of_atoms": 0.45, "formation_energy_eV_per_atom": -2.833, "structure_is_from": "the Materials Project"}], "energy_above_that_mixture_meV_per_atom": -5}, "measured": ["Measured at an unlisted temperature: a = 9.805 Å, b = 8.949 Å, c = 5.358 Å and β = 110.39° (Redhammer and Roth, Zeitschrift für Kristallographie, 2004; COD 9008451). The relaxed volume is 0.2% larger. In the measured cell, the relaxed fractional coordinates put every atom within 0.10 Å of its measured place.", "Measured: volume 11.01 Å³/atom (diffraction).", "Measured: volume 11.02 Å³/atom (diffraction)."], "notes_on_the_results": {"notes": ["A learned potential took the relaxation's first steps, and DFT finished it. Its relaxation looked for no distortion of lower symmetry, except any that an order of spins or orbitals brings. A separate calculation of its harmonic phonons, in the same method, gave an imaginary mode. That may mean that the crystal would distort at 0 K. These values are for the structure as given.", "Through its 6 O, Li shares edges with 3 Sc and 2 Si, and corners with 4 Si. Through its 6 O, Sc shares edges with 3 Li and 2 Sc, and corners with 6 Si. Through its 4 O, Si shares an edge with 1 Li, and corners with 2 Li, 3 Sc and 2 Si (Si–O–Si 143°).", "Another structure of this formula, one from the Materials Project in space group P2_1/c, is level with the crystal, and has nearly the same volume.", "The relaxed crystal is itself among the listed phases, one from the Materials Project, and the Materials Project or the COD lists a sample in its space group.", "No moments survive from a start with parallel spins.", "The band gap is indirect, from the zone-boundary point k = (1, 0, 0) to the zone-boundary point k = (0, 0, 0.5). The least direct gap lies at a point near k = (0.17, 0.08, −0.51). Here k is in the reciprocal axes of the conventional cell."]}, "run_times": {"relaxation_and_ground_state": ["r²SCAN single point, 2 runs (20 atoms): 12 s (45 k-points, spin-polarised) and 20 s (175 k-points) on 4 vCPUs (Intel Xeon 6975P-C).", "r²SCAN relaxation (20 atoms, 45 k-points, 6 steps): 9 s on 4 vCPUs (AMD EPYC 9R45).", "r²SCAN single point with band energies, 2 runs (20 atoms, 45 k-points): 7 s (bands at 46 k-points) and 9 s (bands at 106 k-points) on 16 vCPUs (AMD EPYC).", "r²SCAN single point with band energies (20 atoms, 45 k-points, bands at 34 k-points): 11 s on 4 vCPUs (AMD EPYC).", "Together these used 7.7 vCPU-minutes."]}}